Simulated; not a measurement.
{"formula": "Sm2O3", "space_group": "C2/m", "property": "the band gap in LAK, TASK, mTASK or HLE17, semilocal stand-ins for a hybrid", "method": {"name": "a meta-GGA made for gaps, starting from the crystal as relaxed in r²SCAN", "program": "VASP 6.6.1", "settings": {"functional": "HLE17"}, "run_in": "HLE17", "in_general": "Each meta-GGA is self-consistent on the ground state's structure and magnetic order, without spin–orbit coupling. In our tests against measured gaps, mean errors for s–p semiconductors and wide-gap insulators were: TASK +0.1 and −0.5 eV, mTASK +0.4 and +0.5, LAK −0.2 and −2.4, HLE17 −0.3 and −1.7, and r²SCAN −0.6 and −2.5. All were low for oxides with empty d shells, and TASK averaged −0.7 in oxides and fluorides. VASP gives the levels, and our own scripts find the band edges. Any check in GPAW calls Libxc through a wrapper of our own for LAK and HLE17, and makes some of its PAW files afresh.", "caveats": ["HLE17's authors scaled its exchange and correlation empirically, partly to match semiconductors' measured band gaps, and this crystal may have been among those used.", "Our PAW files hold the 4f electrons of Sm in the core, as those of a trivalent ion, so its 4f moments and levels are left out unless a method treats that shell by name."]}, "structure": {"cell": {"a": 14.233, "b": 3.614, "c": 8.856, "beta": 99.92}, "sites": [["Sm", "4i", 0.1348, 0, 0.4879], ["Sm", "4i", 0.1904, 0, 0.1377], ["Sm", "4i", 0.4663, 0, 0.188], ["O", "2a", 0, 0, 0], ["O", "4i", 0.027, 0, 0.6558], ["O", "4i", 0.2963, 0, 0.3744], ["O", "4i", 0.3248, 0, 0.0279], ["O", "4i", 0.3712, 0, 0.7155]], "relaxed_in": "r²SCAN", "starting_structure": "a measured one from the Crystallography Open Database"}, "values": {"band_gap_in_HLE17_in_eV": 4.49, "excess_of_the_least_direct_gap_over_the_band_gap_in_HLE17_in_eV": 0.16}, "notes_on_the_results": {"notes": ["Band gap in HLE17, by VASP, on the structure that r²SCAN gave: 4.49 eV, indirect, from Γ to the zone-boundary point k = (1, 0, 0). The least direct gap is 4.65 eV, at a point near k = (0.81, 0, −0.11). Here k is in the reciprocal axes of the conventional cell.", "Band gap in r²SCAN itself, by our DFT code in the ground state: 4.28 eV, indirect, from Γ to the zone-boundary point k = (1, 0, 0)."]}, "run_times": {"this_calculation": ["VASP, HLE17 ground state and band-edge search (15 atoms, 60 k-points): 4.8 min on 16 vCPUs (Intel Xeon)."]}}